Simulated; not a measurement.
{"material": "amorphous Sc₀.₇Si₀.₃O₁.₆₅ on Ge", "family": "amorphous insulators on silicon, germanium and other cubic channels", "design": {"channel": "Ge", "host": "Sc", "guest": "Si", "share": 0.3, "nitrogen": 0}, "what": "one cell of amorphous Sc₀.₇Si₀.₃O₁.₆₅", "formula": "Sc28O66Si12", "method": "Quenched from the melt with the learned potential PET-MAD, which also gave the vibrations, and relaxed with its cell in r²SCAN (our DFT code). The gap with vibrations is from one snapshot, so its difference from the gap at rest is noisy. A gap is at Γ. It passes over one filled level for every 20 anions, and up to as many empty ones that are spread over fewer than ten atoms. The number of empty levels that are passed over is 0 in r²SCAN, 0 in HSE06, and in dielectric-dependent PBE0 0 at rest and 1 in the snapshot. So those four gaps may not all end on the same level. With no empty level passed over in each, and the same filled ones, the gaps would be 4.55, 5.84, 6.91 and 6.60 eV. Our DFT code is version 0.2.0, and VASP is version 6.6.1, in our patched build r10. PET-MAD gives forces in two ways, as the gradient of its energy and by a quicker direct prediction, which needn't agree with it. This cell was quenched with the gradient, and the glasses in the method's own check against measurements with the direct forces. The optical permittivity is from r²SCAN in VASP.", "check_against_measurements": {"summary": "This method failed its check, against internal photoemission from one group on 12 channels and photoemission from seven groups on silicon. Between channels, a change in the insulator's conduction edge over the channel's valence edge was 0.68 eV off (root mean square), where 0.5 was allowed and predicting no change gives 0.70. A change of insulator was 0.69 eV off for electrons, against 0.64, and 0.87 for holes, against 0.92. Without silica, both were about twice as far off as predicting no change. Against internal photoemission, the conduction edges of insulators other than silica lay 0.5 eV too low on silicon, on average, and 0.5 eV too high on germanium. Barriers for holes were 0.7 eV too high on average, and Al₂O₃'s and HfO₂'s on silicon 0.9 to 2.3 eV too high. Nine of the alloy channels weren't compared, SiGe among them. The channel's gap, which the barrier for electrons subtracts, is unchecked, as are the density, the permittivity and the bonds.", "properties": {}}, "caveats": ["By our own rule, a cell is partly crystallised if its cations' strongest Bragg peak is over half a perfect crystal's. Glassy ones have 0.15 to 0.4 of it, and some lie between.", "The hybrid's gaps of these glasses can miss those of real films by about 2 eV either way. Silica's is 9.9 eV against a measured 8.9 (Afanas'ev and Stesmans, 2000)."], "quench_ps": 14.1, "partly_crystallised": false, "density_g_cm3": 3.372, "optical_permittivity_zz": 3.588, "gap_ev": {"r2scan": 4.555, "hse06": 5.839, "dielectric_dependent_pbe0": 6.912, "dielectric_dependent_pbe0_with_vibrations": 6.678}, "cations": {"Sc": {"anions_around": 6.0, "median_bond_angstrom": 2.12}, "Si": {"anions_around": 4.083, "median_bond_angstrom": 1.627}}, "largest_force_left_ev_angstrom": 0.043, "structure_from_learned_potential": {"lattice_angstrom": [[10.953, 0.0, 0.0], [0.0, 10.953, 0.0], [0.0, 0.0, 10.953]], "sites_fractional": [["O", 0.2116, 0.9813, 0.9873], ["Si", 0.6721, 0.8974, 0.493], ["O", 0.0822, 0.6601, 0.1715], ["O", 0.3388, 0.902, 0.4804], ["Sc", 0.6466, 0.935, 0.9301], ["Sc", 0.0643, 0.6907, 0.7234], ["Sc", 0.3135, 0.5647, 0.6644], ["Sc", 0.6159, 0.9874, 0.2076], ["Sc", 0.8104, 0.4141, 0.3587], ["Sc", 0.919, 0.9723, 0.3969], ["O", 0.4693, 0.9751, 0.9961], ["O", 0.2645, 0.605, 0.3531], ["O", 0.9721, 0.5038, 0.3078], ["O", 0.5089, 0.653, 0.3257], ["O", 0.5557, 0.5045, 0.158], ["O", 0.4364, 0.5823, 0.8182], ["O", 0.5045, 0.1888, 0.8303], ["Sc", 0.8717, 0.7733, 0.0257], ["O", 0.0038, 0.8778, 0.1282], ["O", 0.7902, 0.0409, 0.2682], ["O", 0.8071, 0.3651, 0.5305], ["O", 0.969, 0.101, 0.0405], ["O", 0.4402, 0.393, 0.6504], ["Sc", 0.37, 0.093, 0.9057], ["O", 0.8707, 0.4687, 0.7477], ["O", 0.5624, 0.2153, 0.512], ["O", 0.0667, 0.0682, 0.3253], ["O", 0.2805, 0.5173, 0.1132], ["O", 0.9136, 0.2536, 0.3107], ["O", 0.3442, 0.2461, 0.4838], ["O", 0.2213, 0.8526, 0.223], ["O", 0.2473, 0.7647, 0.9434], ["Sc", 0.7882, 0.6491, 0.7815], ["Si", 0.0547, 0.217, 0.3117], ["Si", 0.2109, 0.2915, 0.5345], ["Si", 0.5255, 0.6839, 0.8851], ["O", 0.6178, 0.3703, 0.9697], ["O", 0.0463, 0.6194, 0.5453], ["O", 0.0651, 0.8708, 0.8043], ["Si", 0.1974, 0.8823, 0.8701], ["O", 0.3285, 0.3267, 0.2418], ["Sc", 0.3635, 0.7638, 0.3666], ["Si", 0.7609, 0.4136, 0.6609], ["O", 0.54, 0.2604, 0.1657], ["O", 0.4595, 0.6988, 0.0214], ["O", 0.7182, 0.0552, 0.8075], ["O", 0.9829, 0.98, 0.5723], ["Sc", 0.5841, 0.6061, 0.4946], ["Sc", 0.4849, 0.3786, 0.8311], ["O", 0.7557, 0.5831, 0.4133], ["Si", 0.9839, 0.1854, 0.9165], ["Sc", 0.3576, 0.8549, 0.0795], ["Sc", 0.2886, 0.5773, 0.9478], ["O", 0.6755, 0.5383, 0.6539], ["O", 0.0263, 0.4567, 0.0692], ["Sc", 0.1246, 0.5198, 0.4231], ["Si", 0.0824, 0.7958, 0.227], ["O", 0.4235, 0.0884, 0.2677], ["Sc", 0.216, 0.3466, 0.0676], ["O", 0.4117, 0.6629, 0.5523], ["O", 0.1506, 0.5418, 0.8146], ["Sc", 0.1105, 0.0365, 0.6804], ["Si", 0.9754, 0.5563, 0.1656], ["O", 0.7366, 0.997, 0.5836], ["O", 0.3322, 0.3897, 0.9191], ["O", 0.587, 0.9704, 0.396], ["Sc", 0.9977, 0.4566, 0.8848], ["Sc", 0.6146, 0.125, 0.6653], ["O", 0.1197, 0.3035, 0.4147], ["O", 0.7973, 0.8407, 0.8696], ["Sc", 0.1142, 0.0393, 0.1336], ["O", 0.7869, 0.8401, 0.418], ["O", 0.8478, 0.6255, 0.1349], ["Sc", 0.5927, 0.6934, 0.1635], ["Sc", 0.8279, 0.1729, 0.1548], ["Si", 0.4034, 0.2108, 0.19], ["Sc", 0.3952, 0.4998, 0.2657], ["Sc", 0.8591, 0.9446, 0.7235], ["Sc", 0.8904, 0.6941, 0.4728], ["O", 0.5265, 0.8123, 0.8126], ["O", 0.6857, 0.3045, 0.7305], ["O", 0.4778, 0.842, 0.2141], ["O", 0.4813, 0.013, 0.6313], ["Sc", 0.4097, 0.8378, 0.6452], ["O", 0.9405, 0.6454, 0.8904], ["O", 0.5003, 0.4356, 0.4235], ["Sc", 0.4338, 0.0583, 0.4568], ["O", 0.2781, 0.9679, 0.7738], ["O", 0.8671, 0.2766, 0.9309], ["O", 0.0998, 0.2777, 0.9163], ["O", 0.2155, 0.4352, 0.5659], ["Sc", 0.6971, 0.2149, 0.9023], ["O", 0.6952, 0.842, 0.0973], ["O", 0.2431, 0.734, 0.6959], ["O", 0.6593, 0.6338, 0.914], ["O", 0.5991, 0.7891, 0.5591], ["Si", 0.4695, 0.329, 0.5194], ["O", 0.8783, 0.7528, 0.6541], ["O", 0.7478, 0.3533, 0.1827], ["Si", 0.617, 0.3782, 0.1172], ["O", 0.6896, 0.0949, 0.0505], ["O", 0.3275, 0.1814, 0.0642], ["O", 0.168, 0.1959, 0.632], ["O", 0.0126, 0.8047, 0.3577], ["O", 0.1165, 0.2285, 0.1791], ["O", 0.9785, 0.0961, 0.7973]]}, "structure_after_r2scan": {"lattice_angstrom": [[10.948, 0.009, 0.024], [0.009, 10.954, -0.19], [0.024, -0.19, 10.893]], "sites_fractional": [["O", 0.2181, 0.9771, 0.9784], ["Si", 0.6717, 0.8945, 0.4891], ["O", 0.0862, 0.6623, 0.1689], ["O", 0.3367, 0.9027, 0.4845], ["Sc", 0.6478, 0.9369, 0.9298], ["Sc", 0.0545, 0.6869, 0.7275], ["Sc", 0.3141, 0.5607, 0.6746], ["Sc", 0.6077, 0.991, 0.2077], ["Sc", 0.8131, 0.4163, 0.3571], ["Sc", 0.9104, 0.975, 0.4017], ["O", 0.4728, 0.9757, 0.9995], ["O", 0.2653, 0.6082, 0.357], ["O", 0.9744, 0.5131, 0.3105], ["O", 0.5062, 0.6598, 0.3328], ["O", 0.5585, 0.5109, 0.1619], ["O", 0.4366, 0.577, 0.8246], ["O", 0.5078, 0.1865, 0.8293], ["Sc", 0.8649, 0.7709, 0.0258], ["O", 0.9982, 0.8757, 0.1248], ["O", 0.78, 0.0469, 0.273], ["O", 0.8077, 0.3611, 0.5262], ["O", 0.9633, 0.1029, 0.037], ["O", 0.4378, 0.3935, 0.6527], ["Sc", 0.3718, 0.088, 0.9054], ["O", 0.8732, 0.4698, 0.7424], ["O", 0.5616, 0.2152, 0.511], ["O", 0.0548, 0.0655, 0.3205], ["O", 0.2831, 0.5132, 0.1191], ["O", 0.9179, 0.2603, 0.302], ["O", 0.3437, 0.2448, 0.4841], ["O", 0.2164, 0.8597, 0.221], ["O", 0.243, 0.7605, 0.9514], ["Sc", 0.7834, 0.6488, 0.7788], ["Si", 0.0556, 0.2132, 0.3072], ["Si", 0.209, 0.2896, 0.5347], ["Si", 0.5245, 0.6819, 0.8896], ["O", 0.6166, 0.3712, 0.971], ["O", 0.0528, 0.6258, 0.5465], ["O", 0.0671, 0.8692, 0.7976], ["Si", 0.2101, 0.8585, 0.8448], ["O", 0.3267, 0.328, 0.2492], ["Sc", 0.3574, 0.7719, 0.3585], ["Si", 0.7615, 0.4116, 0.6584], ["O", 0.5416, 0.2699, 0.1721], ["O", 0.4563, 0.6985, 0.0252], ["O", 0.7197, 0.0526, 0.8038], ["O", 0.986, 0.9738, 0.5723], ["Sc", 0.5816, 0.6077, 0.4983], ["Sc", 0.4828, 0.3736, 0.833], ["O", 0.7555, 0.5822, 0.4176], ["Si", 0.9833, 0.1857, 0.9148], ["Sc", 0.3524, 0.8596, 0.075], ["Sc", 0.2874, 0.5758, 0.9563], ["O", 0.6738, 0.5351, 0.6553], ["O", 0.0286, 0.4567, 0.0689], ["Sc", 0.1288, 0.5194, 0.4244], ["Si", 0.0789, 0.7998, 0.2245], ["O", 0.4308, 0.0932, 0.2672], ["Sc", 0.2173, 0.3427, 0.0673], ["O", 0.4106, 0.6612, 0.569], ["O", 0.1498, 0.5421, 0.813], ["Sc", 0.1139, 0.0333, 0.6799], ["Si", 0.9784, 0.5597, 0.1666], ["O", 0.7443, 0.9982, 0.5731], ["O", 0.328, 0.3887, 0.9179], ["O", 0.5823, 0.9627, 0.395], ["Sc", 0.9969, 0.4544, 0.8829], ["Sc", 0.6217, 0.1263, 0.6606], ["O", 0.119, 0.2995, 0.4145], ["O", 0.7971, 0.8401, 0.8682], ["Sc", 0.1103, 0.0323, 0.1205], ["O", 0.7842, 0.8342, 0.4097], ["O", 0.8508, 0.627, 0.1366], ["Sc", 0.5877, 0.6995, 0.1672], ["Sc", 0.823, 0.1714, 0.1578], ["Si", 0.4064, 0.2153, 0.1928], ["Sc", 0.3967, 0.5008, 0.2697], ["Sc", 0.8624, 0.9422, 0.7228], ["Sc", 0.8938, 0.6945, 0.4674], ["O", 0.525, 0.8076, 0.8162], ["O", 0.688, 0.3043, 0.7293], ["O", 0.4696, 0.8443, 0.2146], ["O", 0.4891, 0.0129, 0.6287], ["Sc", 0.4158, 0.8406, 0.6477], ["O", 0.9377, 0.6445, 0.888], ["O", 0.4993, 0.4362, 0.4268], ["Sc", 0.4332, 0.0582, 0.4589], ["O", 0.2861, 0.9667, 0.767], ["O", 0.8693, 0.2814, 0.9228], ["O", 0.1024, 0.2728, 0.9168], ["O", 0.2155, 0.4345, 0.5674], ["Sc", 0.6984, 0.2154, 0.9009], ["O", 0.6904, 0.8441, 0.0984], ["O", 0.2472, 0.7469, 0.7247], ["O", 0.6603, 0.6367, 0.9186], ["O", 0.6019, 0.7908, 0.5625], ["Si", 0.4686, 0.3291, 0.5194], ["O", 0.8755, 0.7497, 0.6525], ["O", 0.7504, 0.357, 0.1805], ["Si", 0.6187, 0.3833, 0.1191], ["O", 0.6881, 0.0977, 0.0478], ["O", 0.3373, 0.1861, 0.0624], ["O", 0.1662, 0.1947, 0.6305], ["O", 0.0101, 0.8084, 0.3559], ["O", 0.1252, 0.2183, 0.1772], ["O", 0.978, 0.0938, 0.7943]]}, "run_times": ["r²SCAN and HSE06 on the channel's crystal in our DFT code (8 atoms): 44 s on 16 vCPUs (Intel Xeon).", "melt and quench of the insulator on the channel with PET-MAD, 10 runs (239 atoms): 622 to 2,443 s each on 16 vCPUs (AMD EPYC, Intel Xeon).", "r²SCAN relaxation of the stack in our DFT code, 10 runs (239 atoms): 214 to 641 s each on 16 vCPUs (AMD EPYC, Intel Xeon).", "melt, quench and vibrations of the glass with PET-MAD, on its energy's gradient, 6 runs (106 atoms): 4,862 to 5,026 s each on 4 vCPUs (AMD EPYC).", "r²SCAN relaxation of the glass in our DFT code, 6 runs (106 atoms): 108 to 220 s each on 16 vCPUs (AMD EPYC, Intel Xeon).", "levels of the glass in our DFT code, once with HSE06 and twice with dielectric-dependent PBE0, 6 runs (106 atoms): 182 to 493 s each on 16 vCPUs (AMD EPYC, Intel Xeon)."]}